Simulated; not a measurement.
{"film": "amorphous InGaZnO₄ of low density (5.53 g/cm³)", "defect": "an oxygen vacancy", "method": "Plane-wave PAW DFT in VASP 6.6.1, with the potentials In_d, Ga_d_GW, Zn, O and H, at 450 eV, in a periodic amorphous cell of about 72 metal atoms, made self-consistent at the one k-point (¼, ¼, ¼). Each run begins with a rough one in PBEsol, which in a charged cell gives a BRMIX warning, as it starts from neutral atoms. Every run is a single point at a structure that r²SCAN relaxed in our DFT code, in a cell that a learned potential had quenched. A defect's structure is a minimum from a search about one site. It needn't be the lowest there, nor its charge the stable one. The cell has one defect for about 100 O, and a uniform background cancels any charge. Its O are matched to the perfect film's by the least movement, which also names any vacant site, and a distance from the defect is from the nearest of that site and its H. r²SCAN and LAK are meta-GGAs, and HSE06 is a screened hybrid. A shift is a core electron's binding energy, as XPS sees it, less its element's mean in the perfect cell. An initial-state shift has no hole, and is that of the depth of r²SCAN's 1s level, for the metals too. A shift with the hole comes from the cost in total energy of taking an electron from one atom's O 1s, In 3d, Ga 2p or Zn 2p shell and out of the cell, while the valence electrons relax, without spin, and the atoms and the other core electrons are held. That cost less the 1s level's depth is set against its mean over eight O, or two atoms of that metal, drawn at random from the perfect cell, and the difference is added to the initial-state shift. A defect's cell is aligned with the perfect one on the levels of the half of the atoms that lie furthest from the defect. The atoms described are any hydroxyl's O, the nearest metal to any H on metal and, where electrons are trapped, the nearby metal or pair of metals whose spheres gain most s electrons in r²SCAN. Beside an H, those must also match the metals that hold the electrons in our DFT code. If that leaves no O or no metal, the most changed one is added, which is that within 4 Å whose 1s level the defect moves most, up or down. In, Ga and Zn count as bonded to O within 2.65, 2.35 and 2.5 Å, and to H within 2.45, 2.2 and 2.25, and H to O within 1.3.", "film's_making": "The film is modelled by 8 cubic, periodic and stoichiometric cells of 168 atoms, with no surface and no hydrogen of their own. A learned potential cooled each from a melt, at 10 K/ps from 1,900 to 700 K, in a swollen box that it then released, which left it less dense, with wider voids. r²SCAN relaxed the cells to zero pressure, though a cube keeps a shear stress of about 1 GPa, and aged them: it put a vacancy (neutral, and +2) or a proton at each O, or a hydride beside each metal atom, relaxed, undid that and relaxed again, and kept any form that was over 0.04 eV lower with no O–O or metal–metal bond. A wider search can still find lower ones. A sputtered or ALD film isn't made so, and its structure may differ.", "known_errors": "An initial-state shift can have the wrong sign beside a defect: in our first 450 or so defects, r²SCAN's hole added 0.4 to 1.0 eV at a hydroxyl, and took 0.3 to 1.0 eV from a metal with trapped electrons, 0.2 ± 0.1 from a hydride's metal and 0.1 ± 0.2 from an O beside a vacancy. Beside a charged defect that was alone, with no free carriers, the shifts would be roughly 0.2 eV higher for each positive charge and lower for each negative one, which can be 100% of them, and that isn't added. The few drawn atoms leave the zero of the shifts with a hole unsure by about 0.04 eV, or 8% of a shift of 0.5 eV. In five defects' cells, a cutoff of 600 eV or four k-points moved r²SCAN's shifts by at most 0.01 eV, or 2% of their mean size. Between gases, such shifts were within about 5% of those of PySCF with all electrons, though each metal had only two or three gases. No larger cell was tried, and no second code has repeated a film.", "lab_check": "Against hydroxyls' measured O 1s shifts in eight crystalline hydroxides and oxyhydroxides, r²SCAN's were 14% (0.16 eV) off on average, mostly too small, which passes our bar of 25%. LAK's and HSE06's were 12% off. In amorphous InGaZnO₄, ZnGa₂O₄ and ZnAl₂O₄, seven separations of O 1s from a metal's line, less the same in that metal's own oxide, were 92% (0.23 eV) off in r²SCAN, which misses that bar, though the sources themselves scatter by 0.1 to 0.3 eV. The shifts of metal–metal bonds in GaSe and InSe had the right sign and were 33% too small, but are too few for a test. No shift at a vacancy or a hydride was checked.", "series": "XPS shifts: oxygen vacancies in amorphous InGaZnO₄ of low density (5.53 g/cm³)", "cell": {"name": "cell 3, site 93", "atoms_with_no_defect": "In24 Ga24 Zn24 O96", "side_Å": 13.13, "film's_density_g/cm³": 5.53}, "charge": "+2", "metals_about_the_vacant_site_in_the_perfect_film": "In3", "atoms_within_4_Å_of_the_defect_or_described_below,_by_their_numbers_in_this_cell,_xyz_in_Å": "the vacant site: 0.00 0.00 0.00; In 21: -0.91 1.75 1.27; In 7: 1.79 1.55 -0.32; O 138: -2.40 0.68 0.09; O 112: -0.12 2.51 -0.67; O 155: 1.22 2.02 1.67; O 154: 1.53 -2.13 -1.30; In 8: -2.29 -0.49 -1.85; O 162: 3.26 -0.10 -0.06; O 120: 2.16 0.99 -2.29; O 104: 1.98 -2.21 1.58; O 149: -0.69 -0.73 -3.29; O 135: -1.18 0.92 3.12; Ga 42: 2.89 -1.96 0.00; In 12: 1.47 -1.01 -3.08; Zn 62: -0.58 -0.80 3.54; Zn 58: -1.13 2.67 -2.41; In 20: 0.28 -3.51 1.55; O 81: -1.45 -3.55 0.45; O 128: -2.67 1.38 -2.62", "about_this_form": ["The perfect film here is a lower form of the cell, to which the search for this defect led, though the drawn atoms are the first form's.", "The film doesn't go back once this defect is undone, so its changes include a lasting rearrangement."], "atoms": [{"line": "O 1s of atom 155", "is": "the most changed O within 4 Å", "neighbours_(and_how_many_O_each_metal_has)": "Ga at 1.88 Å (4 O), In at 2.12 Å (5 O), In at 2.18 Å (5 O)", "from_the_defect_Å": 2.89, "in_the_perfect_film": "Ga at 1.83 Å (4 O), In at 2.19 Å (6 O), In at 2.21 Å (6 O)", "moved_from_there_Å": 0.03, "initial-state_shift_in_r²SCAN_eV": 0.05, "of_which_the_change_from_the_perfect_film_eV": 0.83, "shift_with_the_hole_eV": {"r²SCAN": -0.16, "LAK": -0.16, "HSE06": -0.11}}, {"line": "In 3d of atom 21", "is": "the most changed metal within 4 Å", "neighbours": "O at 2.05, 2.07, 2.18, 2.19 and 2.23 Å; nearest metal In at 3.14 Å", "from_the_defect_Å": 2.35, "in_the_perfect_film": "O at 2.05, 2.13, 2.19, 2.21, 2.22 and 2.29 Å; nearest metal In at 2.94 Å", "moved_from_there_Å": 0.16, "initial-state_shift_in_r²SCAN_eV": 0.17, "of_which_the_change_from_the_perfect_film_eV": 0.81, "shift_with_the_hole_eV": {"r²SCAN": 0.12, "LAK": 0.09, "HSE06": 0.14}}], "other_atoms_within_4_Å": {"columns": "the atom (and its neighbours), its distance from the defect in Å, its initial-state shift in r²SCAN, and the change in that from the perfect film, in eV", "rows": ["In 7 (5 O, was 6 O) 2.39 0.35 0.72", "O 138 (In3Zn) 2.50 0.37 0.66", "O 112 (In3Zn) 2.60 0.04 0.61", "O 154 (InGa2) 2.93 0.27 0.10", "In 8 (4 O, was 5 O) 2.98 0.69 0.51", "O 162 (InGaZn2) 3.26 0.68 0.09", "O 120 (In2Zn2) 3.30 0.62 0.42", "O 104 (InGaZn) 3.36 0.21 0.19", "O 149 (In3Ga) 3.44 0.57 -0.21", "O 135 (In2Zn) 3.47 -0.10 0.13", "Ga 42 (4 O) 3.49 0.35 0.23", "In 12 (6 O) 3.56 0.10 0.07", "Zn 62 (4 O) 3.67 0.06 -0.18", "Zn 58 (4 O) 3.77 0.00 -0.18", "In 20 (5 O) 3.84 -0.06 -0.09", "O 81 (In3) 3.86 -0.85 -0.17", "O 128 (InGaZn2, was InGa2Zn2) 3.99 0.06 -0.07"]}, "initial-state_shifts_in_r²SCAN_of_the_cell's_95_O": {"mean_change_from_the_perfect_film_of_the_11_within_4_Å_eV": 0.24, "greatest_eV": {"here": 0.79, "at_the_same_sites_in_the_perfect_film": 0.91}, "number_over_+0.8_eV": {"here": 0, "at_the_same_sites_in_the_perfect_film": 2}}, "rough_addition_to_the_shifts_beside_the_defect_if_it_were_alone,_with_no_background_or_free_carriers,_as_a_point_charge_in_the_film's_calculated_static_permittivity_eV": 0.46, "mean_seconds_for_one_hole_on_16_vCPUs,_with_the_last_two_starting_from_r²SCAN's_orbitals": {"the start in PBEsol": 238, "r²SCAN": 364, "LAK": 400, "HSE06": 2291}, "run_times": ["r²SCAN ground state, with core levels and field gradients, in VASP, 2 runs (167 to 168 atoms): 567 to 794 s each on 16 vCPUs (AMD EPYC, Intel Xeon).", "single points with a core hole in r²SCAN, then LAK, then HSE06, in VASP, 2 runs (167 atoms): 2,894 to 3,697 s each on 16 vCPUs (AMD EPYC, Intel Xeon).", "LAK ground state, with core levels and field gradients, in VASP (167 atoms): 897 s on 16 vCPUs (AMD EPYC).", "HSE06 ground state, with core levels and field gradients, in VASP (167 atoms): 3,303 s on 16 vCPUs (Intel Xeon)."]}